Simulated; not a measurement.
{"property": "binding energies and charge levels of a defect pair", "host": "crystalline InGaZnO₄, with Ga and Zn ordered in rows", "formula": "InGaZnO4", "space_group": "P2/m", "defect": "Al on a site of Zn next to Hf on a site of In", "symbol": "Al_Zn–Hf_In", "method": "The defects' values and the gaps are calculated by DFT, and not measured. The main ones are the hybrid HSE06's, with PBE0's and r²SCAN's beside them where those were obtained. The program is the DFT code, a plane-wave PAW code, at 420 eV, with one mean-value k-point in each supercell. In every functional the cell is held at r²SCAN's lattice, and the host's sites and the distances between them are r²SCAN's. At each charge r²SCAN relaxed many starts in the small cell (sites, bonds made or broken, spins and random moves), and the best of those in the main cell. HSE06 then relaxed the best few at the charges that might be stable, with further starts where a carrier might settle on one atom. PBE0, whose gap is wider, relaxed HSE06's lowest states again. Charged cells have Kumagai and Oba's correction (Phys. Rev. B 89, 195205), by our own code, with the static permittivity. Band edges are the perfect crystal's in the same functional, a hybrid's from a coarse mesh plus r²SCAN's change to a fine one, and they aren't shifted to the measured gap. As a check of the size, r²SCAN's lowest structures were relaxed again in the large cell. There is no spin–orbit coupling, dispersion term or vibrational energy. Each run's spin is collinear and fixed. Open shells with no net spin were tried only on dangling bonds in a covalent crystal, or where some moments had turned over by themselves. Holes on separate anions were mostly tried only with parallel spins, so their net spin is undecided.", "known_error": "Against 60 measured levels of pairs, most of them in Si and none a deep one in an oxide, this method's HSE06 missed by 0.09 eV on average and by at most 0.42, so close levels or spins may be in the wrong order, and 14 of the 60 came out metastable or at or beyond a band's edge. Against 18 measured binding energies HSE06 missed by 0.21 eV on average and by at most 0.74, nearly always binding too strongly. Other functionals' values weren't checked against measurements. Levels in wide-gap oxides and nitrides are probably less sure, since they move with the share of exact exchange. The large cell moved about 95% of r²SCAN's levels and bindings by 0.09 eV or less, though it tends to move a layered host's further. Searching 61 defects again, with three times the random moves, found a lower state in HSE06 for 5 of them, by 0.2 to 0.5 eV, and at 7 of 183 stable charges.", "definitions": "The two parts are nearest neighbours of their kinds of site, and an interstitial lies beside its partner or on an atom beside it. A binding energy is the separate parts' energy less the pair's, so it's positive where they attract. At a fixed charge the parts share it in the cheapest way that their counted states allow, which may leave a hole (h⁺) or an electron (e⁻) to the crystal. At a given Fermi level each has its own stable charge, and electrons come and go at that level. A neutral defect is the lowest of its neutral state and its charged ones with their carriers given to the crystal, at the band's edge or self-trapped. Each charge has the lowest sites, shape and spin that were found for it, so a level may join states on unlike sites. Levels are thermodynamic. Stable charges, structures and unlabelled values are HSE06's. A level at or just beyond an edge is of a localised state, and may lie inside the real gap, above all where HSE06's is too narrow. Another functional's values are for the same charges, from its own valence band, and may lie outside its own gap. They're left out where no such state was obtained in it, or its lowest isn't counted. A state isn't counted if a carrier has over 30% of its weight spread on the far half of the atoms, so shallow, hydrogen-like levels are missing, and such a donor or acceptor shows as charged across the gap. Nor is one in which the host breaks down at an extreme charge, by joining its anions with more holes than the parts bring or by further atoms leaving their sites, though most that have a milder charge's shape do count, as do most pairs with v_O at +2. Such states weren't searched in full. A state's energy is its cell's less the perfect cell's, with its electrons exchanged at the valence band's top and no reservoir for its atoms. Its nearest atoms are in Å from its middle. An atom's moment is the spin in its share of the cell, which can be a neighbour's dangling bond's. A small v is a vacancy.", "notes_with_values_in_HSE06_unless_they_name_another_method": [], "band_gap_eV": {"HSE06": 2.98, "PBE0": 3.68, "r2SCAN": 1.78}, "binding_energies": {"at_fixed_charge": [{"reaction": "Al_Zn(+1) + Hf_In(+1) → Al_Zn–Hf_In(+2)", "binding_eV": {"HSE06": -0.19, "PBE0": -0.19, "r2SCAN": -0.19, "r2SCAN_in_the_large_cell": -0.31}}], "by_fermi_level_in_HSE06": [{"fermi_level": "the valence band's top", "reaction": "Al_Zn(+1) + Hf_In(+1) → Al_Zn–Hf_In(+2)", "binding_eV": {"HSE06": -0.19}}, {"fermi_level": "mid-gap", "reaction": "Al_Zn(+1) + Hf_In(+1) → Al_Zn–Hf_In(+2)", "binding_eV": {"HSE06": -0.19}}, {"fermi_level": "the conduction band's bottom", "reaction": "Al_Zn(+1) + Hf_In(+1) → Al_Zn–Hf_In(+2)", "binding_eV": {"HSE06": -0.19}}], "between_neutral_defects_in_HSE06": {"binding_eV": {"HSE06": -0.19}, "with_their_carriers_in_the_crystal": ["Al_Zn–Hf_In(+2)", "Al_Zn(+1)", "Hf_In(+1)"]}}, "stable_charges_in_HSE06": [2], "charge_transition_levels": [], "parts_alone": {"Al_Zn": {"stable_charges_in_HSE06": [1], "charge_transition_levels": []}, "Hf_In": {"stable_charges_in_HSE06": [1], "charge_transition_levels": []}}, "states": [{"method": "HSE06", "charge": 2, "stable_for_fermi_levels_eV": [0.0, 2.98], "net_spin_μB": 0, "structure": "One Hf lies 0.39 Å from a 6-fold site of In, with 7 O at 2.06 to 2.34 Å. One Al lies on a 5-fold site of Zn, with 4 O at 1.78 to 1.83 Å. Those two atoms are 3.73 Å apart.", "energy_eV": {"HSE06": -7352.533}, "of_which_Kumagai_Oba_correction_eV": 0.572, "nearest_atoms": ["Hf -0.02 0.94 -1.61", "Al 0.02 -0.94 1.61", "O 1.56 -1.80 1.89", "O 0.06 0.80 2.01", "O -1.53 -1.86 1.91", "O -0.03 -0.86 -0.22", "O 0.04 2.90 -2.23", "O 1.70 -0.05 -2.20", "O -1.72 -0.09 -2.29", "O -1.56 1.81 -0.34", "O 1.56 1.83 -0.21", "O -0.07 0.90 -3.94", "O 0.10 -0.94 4.03"], "next_state_found": {"method": "HSE06", "higher_by_eV": {"HSE06": 0.04}, "net_spin_μB": 0, "structure": "One Hf lies 0.38 Å from a 6-fold site of In, with 7 O at 2.06 to 2.35 Å. One Al lies on a 5-fold site of Zn, with 4 O at 1.79 to 1.83 Å. Those two atoms are 3.72 Å apart."}}], "search": {"charges_tried": [0, 1, 2], "r2SCAN_relaxations_in_the_small_cell": 149, "r2SCAN_relaxations_in_the_main_cell": 8, "HSE06_relaxations": 3}, "host_crystal": {"lattice": "relaxed in r²SCAN", "primitive_cell_Å": ["6.6339 0.0247 0.0277", "-1.6478 2.8541 0.0000", "1.6985 0.9806 8.6079"], "atoms_Å": ["Ga 1.6543 2.8578 0.0470", "In 1.6927 2.8800 5.5759", "Ga 0.0327 1.9216 2.4968", "O 1.6350 2.8467 2.2002", "O 0.0520 1.9327 0.3436", "O 6.6606 1.9428 4.4664", "O 5.0066 0.9878 6.7130", "Zn 1.6929 0.9774 8.5639", "In 5.0097 2.8923 5.5897", "Zn 3.3403 1.9285 2.5878", "O 5.0529 2.9173 2.3209", "O 3.2680 1.8868 0.2505", "O 3.3670 1.9440 4.5695", "O 1.6662 0.9620 6.5822"], "static_permittivity_in_r2SCAN_xx_yy_zz": [9.2, 9.1, 17.2], "supercells": {"small": {"atoms": 84, "nearest_image_Å": 9.9}, "main": {"atoms": 168, "nearest_image_Å": 13.2, "matrix": [[-2, -3, 1], [0, 3, -1], [-1, -3, -1]], "k_point": [0.147, 0.187, -0.292]}, "large": {"atoms": 336, "nearest_image_Å": 17.3}}}, "run_times": ["search of many r²SCAN relaxations, four at a time, in the small cell, 7 runs (84 atoms): 552 to 1,885 s each on 16 vCPUs (AMD EPYC).", "r²SCAN relaxation, in the main cell, 9 runs: 82 to 179 s each on 8 vCPUs (AMD EPYC, Intel Xeon).", "HSE06 band edges, in the primitive cell (14 atoms): 20 s on 32 vCPUs (AMD EPYC).", "r²SCAN band edges, in the primitive cell, 2 runs (14 atoms): 8 to 75 s each on 32 vCPUs (AMD EPYC).", "HSE06 relaxation, in the main cell, 4 runs: 7 to 8 s each on one H100.", "r²SCAN relaxation, in the large cell: 64 s on 32 vCPUs (AMD EPYC).", "r²SCAN relaxation, in the large cell: 7 s on one H100.", "PBE0 relaxation, in the main cell, 2 runs: 7 s each on one H100.", "PBE0 band edges, in the primitive cell (14 atoms): 19 s on 32 vCPUs (AMD EPYC)."]}